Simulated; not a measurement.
{"formula": "Li2B6O9F2", "space_group": "Cc", "property": "point defect", "of": {"defect": "O on F's site", "site": ["F", "4a", 0.2654, 0.3597, 0.1516]}, "method": {"name": "HSE06 supercell at one k-point, with the atoms held where r²SCAN left them after a search in PBEsol, and corrected for its size", "program": "VASP 6.6.1, with our DFT code for the band gap and the permittivities, and pydefect 0.10.1 for the correction"}, "notes": ["Only the nearest neighbours are listed, so longer bonds may be left out.", "The remaining notes are on the crystal's structure and ground state.", "The gap in r²SCAN is typically 20 to 30% too narrow, by our tests."], "caution": "Some of these results are doubtful; see the notes after them.", "structure": {"cell": {"a": 4.817, "b": 16.19, "c": 10.027, "beta": 91.91}, "sites": [["Li", "4a", 0, 0.036, 0], ["Li", "4a", 0.0807, 0.2545, 0.17], ["B", "4a", -0.007, 0.0951, 0.707], ["B", "4a", 0.039, 0.3683, 0.6027], ["B", "4a", 0.2295, 0.2573, 0.4608], ["B", "4a", 0.245, 0.4663, 0.765], ["B", "4a", 0.3429, 0.1634, 0.8754], ["B", "4a", 0.4835, 0.148, 0.3419], ["O", "4a", 0.0235, 0.269, 0.3651], ["O", "4a", 0.1549, 0.4178, 0.868], ["O", "4a", 0.1813, 0.153, 0.7664], ["O", "4a", 0.192, 0.4442, 0.6355], ["O", "4a", 0.2514, 0.3057, 0.5701], ["O", "4a", 0.342, 0.1174, 0.9892], ["O", "4a", 0.3822, 0.1636, 0.2157], ["O", "4a", 0.3951, 0.4656, 0.3027], ["O", "4a", 0.4248, 0.1974, 0.4483], ["F", "4a", 0.1241, 0.054, 0.6004], ["F", "4a", 0.2654, 0.3597, 0.1516]], "relaxed_in": "r²SCAN", "starting_structure": "a calculated one from the Materials Project"}, "values": {"host_band_gap_eV": 8.12, "stable_charges": [1, 0, -1], "transition_levels": [{"charges": "+1/0", "above_valence_band_eV": null, "below_conduction_band_eV": null}, {"charges": "0/-1", "above_valence_band_eV": 2.3, "below_conduction_band_eV": 5.82}]}, "ground_state": {"method": "r²SCAN", "program": "our DFT code", "energy_above_hull_meV_per_atom": 0, "magnetic_order": "none"}, "notes_on_the_results": {"notes": ["Charges from +1 to −1 were calculated, in a supercell of 114 atoms whose images lie 10.9 Å apart. There, at one mean-value k-point, away from Γ, VASP relaxed about 18 defect structures with PBEsol, and then, with r²SCAN, the best at each charge that the defect held. A relaxation stops, often at its first step in the second functional, once it is predicted to gain under 4 meV more in the first or 8 meV in the second, and that gain is counted. One that runs out of steps may have up to 50 meV left. The size correction (after Kumagai and Oba) uses a static permittivity of 4.5 to 4.9 by axis. Of two sites it is on the one that is lowest at a charge of −1, by 1.10 eV in PBEsol. Its other charges were started only there, and on another site its levels may differ.", "VASP then ran HSE06 on four of the defect's structures and on the perfect cell, with the atoms held. Those are the states that were stable in r²SCAN or might become so, and the hybrid hasn't tested any other charge. The valence-band top is the perfect cell's highest level, moved by r²SCAN's step from its k-point to the true top, and the gap of 8.1 eV is HSE06's by our DFT code.", "As the Fermi level rises through the gap, the defect's charge goes from +1 to 0, then −1. (0/−1) lies 2.30 eV above the valence-band top and 5.82 eV below the conduction-band bottom.", "At a charge of −1, it has 2 B at 1.43 to 1.48 Å and 1 Li at 2.00 Å, where F had 1 B at 1.42 Å and 1 Li at 1.93 Å, and lies 1.1 Å off the site, and one B atom has moved 1.0 Å towards the defect's site. At a charge of 0, with one unpaired electron and 87% of the atoms' spin on two O, it has 2 B at 1.54 Å and 1 Li at 2.20 Å, where F had 1 B at 1.42 Å and 1 Li at 1.93 Å, and lies 1.2 Å off the site, and one Li atom has moved 1.0 Å off its site. At a charge of +1, it has 1 O at 1.48 Å and 1 B at 1.57 Å, where F had 1 B at 1.42 Å and 1 Li at 1.93 Å (of which 1 Li is now 2.14 Å away), and lies 0.7 Å off the site, and one O atom has moved 1.4 Å towards the defect's site.", "At a charge of +1, HSE06 leaves a force of 0.8 eV/Å, net of any in the perfect cell, on an atom, so that state might gain up to some tenths of an eV by relaxing.", "In the study in r²SCAN, the last hole at a charge of +1 is bound hardly more deeply, if at all, than one that traps itself in the perfect crystal, which gains 1.26 eV with its self-interaction avoided. So it may belong or pass to the host, and that charge may not be stable. HSE06 often makes so wide a gap too narrow, by a few tenths of an eV or, in the widest, by over 2 eV, so levels may lie further from one edge or both than is given, and one just inside the true gap may be missed.", "At positive charges the search also started with this O bonded to a neighbouring atom. The sites were compared without such starts, which only the reported one had. Where that left a charge with several likely forms, r²SCAN relaxed each, and chose among them. At +1 the hybrid was also run on a form or spin that lay a little higher, and took the lower by its own energies. A lower form that none of the starts leads to isn't ruled out.", "With two or more holes, this defect may have a lower structure than the search found, since the atoms around it can then bond or move in more ways than were tried. So the values that this is likeliest to change aren't given, and the others are for the structures that were found."], "on_the_method": {"known_error": "This sort of defect wasn't checked systematically, but donors' levels deeper than 0.1 eV were 0.3 eV from measured ones on average, and anion vacancies' 0.5 eV."}}, "run_times": {"this_property": ["Our DFT code, r²SCAN single point (38 atoms, 30 k-points): 26 s on 4 vCPUs (Intel Xeon).", "Our DFT code, HSE06 single point with band energies (38 atoms, 20 k-points, bands at 1 k-point): 94 s on 16 vCPUs (AMD EPYC).", "Our DFT code, r²SCAN single point with band energies (38 atoms, 48 k-points, bands at 4 k-points): 9 s on 16 vCPUs (AMD EPYC).", "Our DFT code, r²SCAN DFPT Γ-point phonons, permittivity and Born charges with their ground state (38 atoms, 30 k-points, further k-points of its own for the field's response): 99 s on 16 vCPUs (AMD EPYC).", "pydefect, finite-size charge corrections, 21 runs: 2 to 5 s each on 4 vCPUs, summing to 59 s.", "Its runs, timed or not, include those on the perfect crystal, and the semilocal search for the defect's structures."]}}